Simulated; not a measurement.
{"formula": "CuH10C10P2O2I", "space_group": "C2", "property": "band gap", "method": {"name": "HSE06, without phonons or spin–orbit coupling, but for the values that name the coupling", "program": "dft", "known_error": "In our tests on 80 compounds of Cu or Ag, HSE06 missed the measured gap by 0.35 eV on average, and was usually too narrow."}, "notes": ["HSE06's band edges were sought on its k-mesh, at points where the ground state's bands lie at or near their edges, and where its own levels pointed to a narrower gap. So a place that symmetry doesn't fix is usually taken from those bands, and is only rough.", "The change that spin–orbit coupling makes to the gap is from HSE06 made self-consistent with it.", "Coordinates of k are in the reciprocal axes of the conventional cell.", "The remaining notes are on the crystal's structure and ground state.", "r²SCAN binds monovalent Cu in halides too weakly against divalent Cu and the metal, by 0.3 to 0.5 eV for each Cu atom in our tests against measurement. So it makes the real CuCl, CuBr and CuI unstable, and halides with less Cu too stable."], "structure": {"cell": {"a": 21.268, "b": 7.343, "c": 4.028, "beta": 91.37}, "sites": [["Cu", "2a", 0, 0.0002, 0], ["H", "4c", 0.0609, 0.4568, 0.1776], ["H", "4c", 0.12, 0.8647, 0.6324], ["H", "4c", 0.1587, 0.6186, 0.0729], ["H", "4c", 0.2458, 0.1655, 0.604], ["H", "4c", 0.2475, 0.4727, 0.809], ["C", "4c", 0.0986, 0.3865, 0.0533], ["C", "4c", 0.1538, 0.0985, 0.7557], ["C", "4c", 0.1542, 0.4774, 0.9945], ["C", "4c", 0.2045, 0.2165, 0.7267], ["C", "4c", 0.2049, 0.3948, 0.8417], ["P", "4c", 0.0849, 0.1631, 0.9502], ["O", "4c", 0.1604, 0.9279, 0.6308], ["I", "2b", 0, 0.7652, 0.5]], "relaxed_in": "r²SCAN+rVV10", "starting_structure": "a measured one from the Crystallography Open Database"}, "values": {"band_gap_eV": 3.01, "gap_type": "indirect", "valence_top_at": "zone-boundary point k = (1, 0, 0)", "conduction_bottom_at": "near k = (0, 0.4, 0.5)", "least_direct_gap_eV": 3.45, "least_direct_gap_at": "zone-boundary point k = (1, 0, 0)", "band_gap_with_spin_orbit_eV": 2.95, "least_direct_gap_with_spin_orbit_eV": 3.39}, "ground_state": {"method": "r²SCAN+rVV10", "program": "dft", "energy_above_hull_meV_per_atom": 258, "band_gap_eV": 2.29, "band_gap_with_spin_orbit_eV": 2.25, "magnetic_order": "none"}, "run_times": {"this_property": ["HSE06 single point with band energies, 2 runs (26 atoms): 39 s (12 k-points, bands at 2 k-points) and 45 s (30 k-points, bands at 5 k-points) on 16 vCPUs.", "HSE06+SOC single point with band energies (26 atoms, 12 k-points, bands at 2 k-points): 2.9 min on 16 vCPUs (AMD EPYC).", "Together these used 69 vCPU-minutes."]}}